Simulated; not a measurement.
{"formula": "Y4NiCu3", "space_group": "Pm", "property": "optical response and colour of a metal", "method": {"name": "r²SCAN", "program": "dft", "known_error": "In our tests on 21 metals, its reflectance near 633 nm missed the measured one by 4 percentage points in the median, but by 19 to 28 in copper, TiN and AuAl₂, and in an earlier test by 38 in VN."}, "notes": ["The spectrum is that of independent particles, without local fields or spin–orbit coupling. The free electrons' damping isn't calculated, but taken as 0.1 eV. The transitions between bands are smeared by 0.1 eV, and their lifetimes, which would smooth peaks and dips, are left out.", "A reflectance is a flat surface's at normal incidence, and the colour is that of its mirror reflection in daylight. They and ε are means over polarisations. The film is free-standing and has that mean ε, and the sunlight is AM1.5G. The sphere is far smaller than the wavelength, and a value for a range is a mean over photon energy.", "r²SCAN puts the filled d bands of Cu too high, so any transitions from them begin too low, in a true metal by some tenths of an eV.", "The lowest plasmon is taken as the first energy at which ε₁ rises through zero with an ε₂ under 2, or under 5 if that zero is sharp. The strongest peak of energy loss can lie far higher. Over 8 eV ε₁ often grazes zero, so the plasmon can be many eV wide, and another zero could have counted. Its energy hasn't been tested against measurement."], "structure": {"cell": {"a": 5.348, "b": 4.411, "c": 7.155, "beta": 90.21}, "sites": [["Y", "1a", 0, 0, 0], ["Y", "1a", 0.2381, 0, 0.509], ["Y", "1b", 0.5024, 0.5, 0.1323], ["Y", "1b", 0.7275, 0.5, 0.6468], ["Ni", "1a", 0.4893, 0, 0.8545], ["Cu", "1a", 0.7485, 0, 0.3548], ["Cu", "1b", 0.2406, 0.5, 0.7885], ["Cu", "1b", 0.9896, 0.5, 0.2938]], "relaxed_in": "r²SCAN", "starting_structure": "a guess, made by putting other elements into another crystal's structure, and relaxing or resizing it with learned potentials"}, "values": {"unscreened_plasma_energy_of_free_electrons_eV": 2.88, "least_unscreened_plasma_energy_over_polarisations_eV": 2.77, "polarisation_of_plasmon_and_onset": "none, as they are those of the mean ε", "lowest_plasmon_eV": 12.79, "interband_onset_eV": null, "reflectance_percent": {"450 nm": 50, "550 nm": 54, "633 nm": 57, "650 nm": 58}, "permittivity_at_633_nm": {"ε1": -5.9, "ε2": 15}, "interband_ε2": {"0.5 eV": 76, "0.75 eV": 57, "1 eV": 38, "1.25 eV": 31, "1.5 eV": 23, "2 eV": 15, "3 eV": 9.0, "5 eV": 4.9}, "plasmonic_quality_−ε1/ε2_at_633_nm": 0.38, "colour_CIELAB": {"L*": 79, "a*": 1, "b*": 5, "C*": 5}, "sunlight_absorbed_by_an_opaque_piece_percent": 39, "daylight_through_a_10_nm_film_percent": 32, "width_of_hyperbolic_range_eV": 0.0, "absorption_of_a_small_sphere_in_water_um2_per_um3": {"400 to 700 nm": 23, "700 to 1350 nm": 5.7}, "mean_interband_ε2_from_800_to_2500_nm": 43}, "ground_state": {"method": "r²SCAN", "program": "dft", "energy_above_hull_meV_per_atom": 0, "magnetic_order": "none"}, "notes_on_the_results": {"notes": ["The free electrons' plasma energy is 2.88 eV (2.9 at 36° from c, 2.9 along b and 2.8 at 36° from a). With the transitions between bands, the lowest plasmon lies at 12.79 eV, where the mean ε₁ rises through zero and ε₂, with the free electrons' part, is 0.66.", "Up to 8 eV, the mean ε₂ of the transitions between bands has a local peak of 4.0 at 6.7 eV. It is already over 1 at 0.3 eV, the lowest energy that is looked at, so no onset is given. A clear window, in which it stays under 1 just above the plasmon, is looked for only where the plasmon lies under 5 eV.", "At 633 nm, by axis, ε is −9.4 + 17i at 31° from c, −6.1 + 20i at 31° from a and −2.2 + 9.4i along b. Depending on the polarisation, the reflectance runs from 47 to 64%, a contrast of 17 points.", "The absorption of a small sphere of it in water has no strong, clear peak between 0.5 and 5 eV, but rises to 102 μm² per μm³ by 5 eV. The sphere's plasmon needs ε₁ near −3.5 and a small ε₂.", "From 2.95 eV to 4.17 eV, ε₁ is negative for one polarisation and positive for another, and that is the widest of several such stretches. But to count as hyperbolic it has to be larger in size than ε₂ in both, and no such range is 0.05 eV wide. Within that stretch it comes nearest at 3.44 eV, where ε is −4.2 + 8.3i at 11° from a and 2.0 + 7.7i along b."]}, "run_times": {"this_property": ["r²SCAN single point with independent-particle optics (8 atoms, 336 k-points, 74 empty bands, k·p interpolation between the k-points): 57 min on 4 vCPUs (AMD EPYC)."]}}